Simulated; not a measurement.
{"formula": "CsAu(SO4)2", "space_group": "P2_1/c", "property": "refractive index and optical absorption", "method": {"name": "r²SCAN by independent particles, moved to HSE06's gap, without excitons, local fields, phonons or spin–orbit coupling", "program": "dft", "known_error": "In our tests on 54 crystals with direct gaps over 1.2 eV, it missed the refractive index measured below the gap by 3% on average, while Abbe numbers were about a quarter too high, and absorption near the edge was often only half the measured."}, "notes": ["Local fields, which are strong in a molecule or a molecular ion, would lower the index most along its bonds, and can halve the birefringence. If p, d or f levels of Au form a band edge, spin–orbit coupling mixes them, which can brighten a weak or forbidden transition, though not one that parity forbids, and can shrink the spread between polarisations.", "If this gap lies between the filled and the empty d levels of Au, excitations within that shell can absorb light far below it.", "The onsets share the error of HSE06's gap. In our one test on a compound with trivalent Cu, Ag or Au, the mixed-valent AgO, HSE06's gap was a few tenths of an eV narrower than the measured one, though it often overstates other metals' gaps between d levels.", "Coordinates of k are in the reciprocal axes of the conventional cell.", "The remaining notes are on the crystal's structure and ground state.", "In our tests on compounds of Rh, Ir, Pd, Pt or Au with oxygen or a halogen, the gap in r²SCAN was typically 30 to 50% narrower than HSE06's, which may itself be too wide."], "caution": "Some of these results are doubtful; see the notes after them.", "structure": {"cell": {"a": 10.359, "b": 9.06, "c": 9.063, "beta": 111.15}, "sites": [["Cs", "4e", 0.2447, 0.1411, 0.3898], ["Au", "4e", 0.2892, 0.6451, 0.3672], ["S", "4e", 0.0988, 0.741, 0.5425], ["S", "4e", 0.4737, 0.5295, 0.6966], ["O", "4e", 0.041, 0.2383, 0.5658], ["O", "4e", 0.1185, 0.6404, 0.1715], ["O", "4e", 0.138, 0.597, 0.6096], ["O", "4e", 0.2019, 0.7057, 0.9653], ["O", "4e", 0.3701, 0.5059, 0.2514], ["O", "4e", 0.3884, 0.0971, 0.1327], ["O", "4e", 0.4551, 0.6472, 0.5677], ["O", "4e", 0.4597, 0.5975, 0.8339]], "relaxed_in": "r²SCAN", "starting_structure": "a measured one from the Crystallography Open Database"}, "values": {"refractive_index_at_long_wavelengths": 1.78, "electronic_permittivity": 3.17, "refractive_index_at_589_nm": 1.84, "refractive_index_at_589_nm_by_polarisation": {"along b": 1.73, "at 20° from a": 1.85, "at 41° from c": 1.95}, "birefringence_at_long_wavelengths": 0.179, "birefringence_at_589_nm": 0.223, "abbe_number": 15, "onset_of_direct_absorption_at_1_per_μm_eV": 3.51, "onset_above_band_gap_eV": 0.09, "onset_of_direct_absorption_at_10_per_μm_eV": 3.79, "direct_absorption_at_589_nm_per_μm": 0, "efficiency_of_an_ideal_solar_cell_0.5_μm_thick_by_direct_absorption_percent": 1.3}, "ground_state": {"method": "r²SCAN", "program": "dft", "energy_above_hull_meV_per_atom": 0, "magnetic_order": "none"}, "notes_on_the_results": {"notes": ["Every transition is moved up by 1.23 eV, which makes the least direct gap 3.42 eV, as in HSE06. That is also its band gap.", "The transition across r²SCAN's least direct gap, at the zone-boundary point k = (0.5, 0, 0), is forbidden or nearly so: its Kane energy 2|p|²/m is under 0.01 eV. The first transition at that point whose mean Kane energy is 1 eV or more lies 0.83 eV higher.", "Some polarisation reaches 1 per μm at 3.48 eV, and at 3.60 eV all of them do, a spread of 0.12 eV. The first polarisation lies at 22° from c and the last perpendicular to the bc plane, 69° apart.", "Up to 10 eV, the mean ε₂, smoothed by 0.1 eV, has peaks of 6.0 at 4.2 eV, 1.3 at 5.8 eV and 1.4 at 6.9 eV.", "Spin–orbit coupling, which is left out, widens the least direct gap by 0.07 eV, and may move the onsets by as much.", "In hindsight, the test on AgO probably shows no error of HSE06's."]}, "run_times": {"this_property": ["HSE06 single point with band energies (48 atoms, 12 k-points, bands at 6 k-points): 49 s on 32 vCPUs (AMD EPYC).", "r²SCAN single point with independent-particle optics (48 atoms, 3×3×3 k-mesh, 336 bands, k·p interpolation between the k-points): 61 s on 16 vCPUs (AMD EPYC).", "r²SCAN single point with independent-particle optics (48 atoms, 3×3×3 k-mesh, 1 k-point for the optics, 71 empty bands): 36 s on 16 vCPUs (AMD EPYC).", "Together these used 52 vCPU-minutes."]}}